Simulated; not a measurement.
{"formula": "LiAuCl4", "space_group": "C2/c", "property": "spin–orbit splittings at the band edges", "method": {"name": "r²SCAN with spin–orbit coupling", "program": "dft", "known_error": "In our tests on 11 semiconductors with no atom heavier than tellurium, r²SCAN's split-off energies were typically 5% under the measured ones (in Carrier and Wei, arXiv:cond-mat/0403409), while its gaps are usually too narrow, and its spin splittings have had only one test against measurement (Sakano et al., arXiv:1205.3005)."}, "notes": ["The bands, and so the gap, were made self-consistent with spin–orbit coupling, with no atom moved.", "The crystal has an inversion, which with time reversal keeps every level twofold, so no band's spins are split.", "Coordinates of k are in the reciprocal axes of the conventional cell.", "The remaining notes are on the crystal's structure and ground state.", "In our tests on compounds of Rh, Ir, Pd, Pt or Au with oxygen or a halogen, the gap in r²SCAN was typically 30 to 50% narrower than HSE06's, which may itself be too wide."], "caution": "The crystal's structure or ground state is in some doubt; see the notes after the results.", "values": {"r²SCAN_gap_without_the_coupling_eV": 2.07, "r²SCAN_gap_with_the_coupling_eV": 2.05, "valence_top_at": "zone-boundary point k = (1, 0, 0)", "conduction_bottom_at": "near k = (0.98, 0.02, −0.4)", "valence_spin_splitting_meV": 0, "valence_spin_splitting_coefficient_α_eV_Å": 0, "conduction_spin_splitting_meV": 0, "conduction_spin_splitting_coefficient_α_eV_Å": 0}, "structure": {"cell": {"a": 9.883, "b": 8.013, "c": 7.656, "beta": 94.14}, "sites": [["Li", "4e", 0, 0.5072, 0.25], ["Au", "4c", 0.25, 0.25, 0], ["Cl", "8f", 0.0181, 0.2774, 0.0066], ["Cl", "8f", 0.2489, 0.4614, 0.7958]], "relaxed_in": "r²SCAN", "starting_structure": "a guess, made by putting other elements into another crystal's structure, and relaxing or resizing it with learned potentials"}, "ground_state": {"method": "r²SCAN", "program": "dft", "energy_above_hull_meV_per_atom": 0, "magnetic_order": "none"}, "notes_on_the_results": {"notes": ["Without the coupling, neither edge is a threefold level that lies clear of the other bands, so no split-off energy is given.", "The remaining notes are on the crystal's structure and ground state.", "Only estimates put some other structures of this formula higher, so one may still be lower. They rest partly on a stored DFT result in the DFT code's r²SCAN+rVV10, shifted by a fit to the scale of the DFT code's r²SCAN, and partly on structures that a learned potential relaxed, and DFT didn't."]}, "run_times": {"this_property": ["r²SCAN+SOC single point with band energies (12 atoms, 32 k-points, with a search for the band edges over many further k-points): 14 s on 16 vCPUs (Intel Xeon)."]}}